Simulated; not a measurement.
{"formula": "CaCoAs2O7", "space_group": "P2_1/c", "property": "effective masses", "method": {"name": "r²SCAN+U without spin–orbit coupling or phonons, as the bare bands' conductivity masses, averaged over each edge's carriers at 300 K", "program": "The DFT code and BoltzTraP2 26.3.1"}, "notes": ["A carrier's mass is the harmonic mean over directions.", "The distance to the next band is the least at one k-point, among the states within 0.1 eV of the edge.", "The moments are held in their order, which a real crystal may have lost at 300 K. Another order, even of nearly the same energy, can halve or double a heavy mass.", "Values are capped at 50 mₑ. A heavier mass is only rough, and the interpolation's noise can make it far too light.", "These masses can depend strongly on the U, and with the same U two codes differed by a quarter in one of our tests. Real carriers in such a crystal may hop as small polarons, which are left out.", "Coordinates of k are in the reciprocal axes of the conventional cell.", "The remaining notes are on the crystal's structure and ground state.", "In our tests on oxides, the gap in r²SCAN with a U missed measured ones by 0.5 eV on average, and was about as often too wide as too narrow.", "r²SCAN+U can choose the wrong magnetic order, or give one to a crystal that really has none."], "caution": "Some of these results are doubtful; see the notes after them.", "structure": {"cell": {"a": 7.372, "b": 8.98, "c": 9.332, "beta": 111.06}, "sites": [["Ca", "4e", 0.2424, 0.0637, 0.0541], ["Co", "4e", 0.3024, 0.0504, 0.6908], ["As", "4e", 0.0847, 0.7361, 0.7735], ["As", "4e", 0.4902, 0.7013, 0.0512], ["O", "4e", 0.0767, 0.6368, 0.6201], ["O", "4e", 0.1244, 0.2311, 0.6954], ["O", "4e", 0.1649, 0.5874, 0.2882], ["O", "4e", 0.2562, 0.6439, 0.9343], ["O", "4e", 0.3515, 0.1884, 0.5388], ["O", "4e", 0.4772, 0.0856, 0.3021], ["O", "4e", 0.4965, 0.6184, 0.5981]], "relaxed_in": "r²SCAN+U (U = 2.3 eV on Co)", "starting_structure": "a calculated one from the Materials Project"}, "values": {"electron_mass_mₑ": 0.49, "electron_masses_by_direction_mₑ": {"at 5° from the normal to the bc plane": 0.46, "at 5° from c": 0.49, "along b": 0.54}, "electron_density_of_states_mass_mₑ": 0.48, "effective_density_of_conduction_states_at_300_K_per_cm3": 8.4e+18, "conduction_bottom_at": "Γ", "distance_to_the_next_conduction_band_of_its_spin_eV": 0.49, "hole_mass_mₑ": 17, "hole_masses_by_direction_mₑ": {"along c": 7.7, "along b": 21, "normal to the bc plane": "over 50"}, "hole_density_of_states_mass_mₑ": 12, "effective_density_of_valence_states_at_300_K_per_cm3": 1.1e+21, "valence_top_at": "zone-boundary point k = (0.5, 0, 0)", "distance_to_the_next_valence_band_of_its_spin_eV": 0.0}, "ground_state": {"method": "r²SCAN+U", "program": "dft", "energy_above_hull_meV_per_atom": 11, "magnetic_order": "antiferromagnetic"}, "notes_on_the_results": {"notes": ["The valence band comes within 0.02 eV of its top at Γ too.", "Holes, whose edge lies at the zone-boundary point k = (0.5, 0, 0): 7.66 mₑ along c, 21.4 along b and 310 normal to the bc plane, with a harmonic mean of 16.6. Their band comes within 0.02 eV of that edge at Γ, where the gap counts as direct. Their density-of-states mass, with all bands and valleys, is 12.4 mₑ. At the edge's own wavevector, the next band of its spin lies 0.15 eV lower. Among the states within 0.1 eV of the edge, that vertical distance falls to zero."], "on_the_method": {"known_error": "We have no test on magnets or on bands as narrow as its holes', whose masses depend strongly on the functional and the U, and whose real carriers often hop as small polarons."}}, "run_times": {"this_property": ["r²SCAN+U single point with band energies, 8 runs (44 atoms, 72 k-points, spin-polarised): from 81 s (bands at 33 k-points) to 6.5 min (bands at 165 k-points) on 16 vCPUs, summing to 32 min.", "BoltzTraP2, band interpolation and Boltzmann transport (44 atoms, 14 bands, 355 irreducible k-points): 5 s on 4 vCPUs (AMD EPYC).", "Together these used 8.4 vCPU-hours."]}}